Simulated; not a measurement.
{"formula": "Ba2TiS4", "space_group": "Pnma", "property": "point defect", "of": {"defect": "interstitial S"}, "method": {"name": "HSE06 supercell at one k-point, with the atoms held where r²SCAN+rVV10 left them after a search in PBEsol, and corrected for its size", "program": "VASP 6.6.1, with our DFT code for the band gap and the permittivities, and pydefect 0.10.1 for the correction"}, "notes": ["Charges from +2 to −2 were calculated, in a supercell of 56 atoms whose images lie 11.4 Å apart. There, at one mean-value k-point, away from Γ, VASP relaxed 16 defect structures with PBEsol, and then, with r²SCAN+rVV10, the best at each charge that the defect held. A relaxation stops, often at its first step in the second functional, once it is predicted to gain under 4 meV more in the first or 8 meV in the second, and that gain is counted. One that runs out of steps may have up to 50 meV left. The size correction (after Kumagai and Oba) uses a static permittivity of 12 to 20 by axis.", "Only its likeliest places were calculated, so a lower one may have been missed. Only the nearest neighbours are listed, so longer bonds may be left out.", "The remaining notes are on the crystal's structure and ground state.", "The gap in r²SCAN+rVV10 is typically 20 to 30% too narrow, by our tests."], "caution": "Some of these results are doubtful; see the notes after them.", "values": {"host_band_gap_eV": 2.96, "stable_charges": [2, 0, -2], "transition_levels": [{"charges": "+2/0", "above_valence_band_eV": 0.57, "below_conduction_band_eV": 2.39}, {"charges": "0/-2", "above_valence_band_eV": 2.58, "below_conduction_band_eV": 0.38}]}, "structure": {"cell": {"a": 9.083, "b": 6.815, "c": 12.329}, "sites": [["Ba", "4c", 0.0246, 0.25, 0.1734], ["Ba", "4c", 0.367, 0.25, 0.9168], ["Ti", "4c", 0.2721, 0.25, 0.5737], ["S", "4c", 0.0187, 0.25, 0.9067], ["S", "4c", 0.1927, 0.25, 0.4009], ["S", "8d", 0.1672, 0.5096, 0.6503]], "relaxed_in": "r²SCAN+rVV10", "starting_structure": "a measured one from the Crystallography Open Database"}, "ground_state": {"method": "r²SCAN+rVV10", "program": "our DFT code", "energy_above_hull_meV_per_atom": 0, "magnetic_order": "none"}, "notes_on_the_results": {"notes": ["VASP then ran HSE06 on five of the defect's structures and on the perfect cell, with the atoms held. Those are the states that were stable in r²SCAN or might become so, and the hybrid hasn't tested any other charge. The valence-band top is the perfect cell's highest level, moved by r²SCAN's step from its k-point to the true top, and the gap of 3.0 eV is HSE06's by our DFT code.", "As the Fermi level rises through the gap, the defect's charge goes from +2 to 0, then −2. (+2/0) lies 0.57 eV above the valence-band top and 2.39 eV below the conduction-band bottom. It takes more than one electron at once (negative U), and there the charge +1 lies 0.49 eV higher. (0/−2) lies 2.58 eV above the valence-band top and 0.38 eV below the conduction-band bottom. It takes more than one electron at once (negative U), and there the charge −1 lies 0.25 eV higher.", "Counting from the valence-band top, the study from r²SCAN+rVV10's energies, in the same gap, has (+2/0) at 0.45 eV; (0/−2) at 2.53 eV.", "At a charge of −2, it has 1 Ti at 2.24 Å and 2 Ba at 2.80 to 3.02 Å, and one S atom has moved 1.0 Å away from it. At a charge of 0, it has 1 S at 2.11 Å and 1 Ti at 2.47 Å, and one S atom has moved 0.9 Å away from it. At a charge of +2, it has 2 S at 2.06 to 2.11 Å, and one S atom has moved 1.3 Å off its site.", "Not every starting structure settled in the search for a distortion that traps a hole at a charge of −2, so a lower state at a charge of −1 may have been missed.", "HSE06 often makes so wide a gap too narrow, by a few tenths of an eV or, in the widest, by over 2 eV, so levels may lie further from one edge or both than is given, and one just inside the true gap may be missed.", "The remaining notes are on the crystal's structure and ground state.", "Learned potentials relaxed some other structures of this formula and put them higher, and DFT didn't calculate them, so one may still be lower."], "on_the_method": {"known_error": "This sort of defect wasn't checked systematically, but donors' levels deeper than 0.1 eV were 0.3 eV from measured ones on average, and anion vacancies' 0.5 eV."}}, "run_times": {"this_property": ["Our DFT code, r²SCAN single point (28 atoms, 18 k-points): 20 s on 4 vCPUs (AMD EPYC).", "Our DFT code, r²SCAN single point (28 atoms, 48 k-points): 13 s on 16 vCPUs (AMD EPYC).", "Our DFT code, r²SCAN single point with band energies, 2 runs (28 atoms, 18 k-points): 13 s (bands at 19 k-points) and 23 s (bands at 44 k-points) on 16 vCPUs (AMD EPYC).", "Our DFT code, HSE06 single point with band energies (28 atoms, 18 k-points, bands at 1 k-point): 3.7 min on 32 vCPUs (AMD EPYC).", "Our DFT code, r²SCAN single point with band energies (28 atoms, 32 k-points, bands at 4 k-points): 14 s on 16 vCPUs (AMD EPYC).", "Our DFT code, r²SCAN DFPT Γ-point phonons, permittivity and Born charges with their ground state (28 atoms, 24 k-points, further k-points of its own for the field's response): 1.8 min on 16 vCPUs (AMD EPYC).", "pydefect, finite-size charge corrections, 26 runs: 2 to 3 s each on 4 vCPUs (Intel Xeon), summing to 57 s.", "Its runs, timed or not, include those on the perfect crystal, and the semilocal search for the defect's structures."]}}